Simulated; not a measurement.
{"formula": "Mo2P4O15", "space_group": "P2_1", "property": "magnetic ground state among collinear orders", "method": {"name": "r²SCAN+U (U = 2.7 eV on Mo)", "program": "dft", "known_error": "On oxides and halides with a U in our tests, it told rightly whether a magnet has a net moment or is an antiferromagnet in 158 of 184, missed measured ordered moments by 0.3 μB on average, and gave an order to 10 of 11 that really have none. Its competing phases and elements may have used one too. Put on one zero, their energies agreed within 0.13 meV per atom in nine of ten, but about one magnetic run in fifty ended in another state."}, "notes": ["The moments are spins alone, and a site's is that within a sphere whose radius is about 0.4 of its atom's shortest bond. That holds only a third to three quarters of a 4d or 5d ion's spin.", "A label such as Mo1 counts that element's sites, in the structure's order.", "The gap in r²SCAN+U may be too narrow, but a U on Mo or W can also open a gap in a crystal that is really a metal.", "A U can give moments to a compound with one d electron that really has none, as it does the metal SrVO₃, and VO₂, whose ions really pair."], "caution": "Some of these results are doubtful; see the notes after them.", "structure": {"cell": {"a": 8.351, "b": 6.64, "c": 10.843, "beta": 105.84}, "sites": [["Mo", "2a", 0.1912, 0, 0.4075], ["Mo", "2a", 0.2109, 0.9945, 0.9042], ["P", "2a", 0.1742, 0.3087, 0.142], ["P", "2a", 0.1898, 0.6976, 0.6574], ["P", "2a", 0.4152, 0.3752, 0.6109], ["P", "2a", 0.4178, 0.6298, 0.1442], ["O", "2a", 0.016, 0.4222, 0.0753], ["O", "2a", 0.0371, 0.5816, 0.5834], ["O", "2a", 0.1541, 0.7851, 0.3274], ["O", "2a", 0.1608, 0.1625, 0.7872], ["O", "2a", 0.1612, 0.1867, 0.2555], ["O", "2a", 0.1897, 0.748, 0.793], ["O", "2a", 0.2272, 0.8785, 0.5854], ["O", "2a", 0.2445, 0.1915, 0.0496], ["O", "2a", 0.2801, 0.2749, 0.5118], ["O", "2a", 0.3085, 0.7811, 0.0612], ["O", "2a", 0.3125, 0.4746, 0.2003], ["O", "2a", 0.3446, 0.5486, 0.6797], ["O", "2a", 0.4454, 0.9632, 0.4337], ["O", "2a", 0.4632, 0.0181, 0.9126], ["O", "2a", 0.4805, 0.2234, 0.7242]], "relaxed_in": "r²SCAN+U (U = 2.7 eV on Mo)", "starting_structure": "a calculated one from the Materials Project"}, "values": {"magnetic_order": "antiferromagnetic", "kind_of_order_is_decided_in_this_method": true, "net_moment_μB_per_formula_unit": 0.0, "site_moments_μB": {"Mo1": [0.43, -0.43], "Mo2": [0.43, -0.43], "O4": [0.11, -0.11], "O3": [0.11, -0.11]}, "list_of_orders": [{"order": "spins opposed in all of the Mo–Mo pairs at 5.23 Å, all at 5.35 Å, none at 5.47 Å, all at 5.50 Å and none at 5.91 Å", "energy_meV_per_magnetic_atom": -1.8}, {"order": "the ground state's order (spins opposed in all of the Mo–Mo pairs at 5.23 Å, all at 5.35 Å, none at 5.47 Å, all at 5.50 Å and all at 5.91 Å)", "energy_meV_per_magnetic_atom": -1.8}, {"order": "spins opposed in all of the Mo–Mo pairs at 5.23 Å, none at 5.35 Å, half at 5.47 Å, half at 5.50 Å and half at 5.91 Å", "energy_meV_per_magnetic_atom": -1.4}, {"order": "spins opposed in all of the Mo–Mo pairs at 5.23 Å, all at 5.35 Å, all at 5.47 Å, none at 5.50 Å and none at 5.91 Å", "energy_meV_per_magnetic_atom": -1.2}, {"order": "parallel spins", "energy_meV_per_magnetic_atom": 0}]}, "ground_state": {"method": "r²SCAN+U", "program": "dft", "energy_above_hull_meV_per_atom": 0}, "notes_on_the_results": {"notes": ["By their coarse meshes of k-points, the list's energies can be several meV off.", "The crystal's relaxation began in space group Pc with 42 atoms in the primitive cell, and didn't keep that symmetry.", "Spins are opposed in all of the Mo1–Mo2 pairs at 5.22 Å and in all at 5.27 Å. The spins form alternating (010) layers, 3.3 Å apart.", "This is the lowest state found from 12 collinear starts. The list's distances and energies, per Mo, are from rougher runs with fewer k-points, on the structure to which parallel spins first relaxed. With the two compared states relaxed and with the full k-points, this state lies 2.0 meV per Mo below parallel spins. The order that is lowest in the list ends 13.0 meV per Mo above this one. It seems to lack the change of structure that this one has. So that difference may be no coupling of the spins, and the pattern of the opposed spins is in doubt. The list leaves out further states, from −1.1 up.", "Parallel spins gain 12.9 meV per Mo by a distortion that changes the crystal's symmetry, to which an opposed order led, and the comparison allows for that.", "The electrons with a U may settle in several states, and this is the lowest that a search found in this cell."]}}